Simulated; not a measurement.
{"formula": "NbO2", "space_group": "P2/c", "property": "Bader charges", "method": {"name": "r²SCAN, with Bader's analysis of the density", "program": "our DFT code", "known_error": "In our tests on over 100 crystals, our DFT code's and VASP's mean charges of an element differed by 0.01 e in the median, and by about 0.3 e at most, in perchlorates, where our DFT code's match a calculation with all the electrons."}, "notes": ["Sites are numbered by element in the order of the structure's list, and are given only where an element's atoms differ by 0.05 e or more.", "A Bader charge is not an oxidation state: in a salt it's usually smaller, and in an alloy it also counts how the atoms share the space.", "Our own script averages the atoms' charges, and gives any maximum of the density on a bond between two like atoms of a non-metal or metalloid to those atoms.", "Electrons between the atoms, as in an electride, count as an atom's unless the density has a maximum there."], "caution": "The crystal's structure or ground state is in some doubt; see the notes after the results.", "values": {"mean_charges_e": {"Nb": 2.49, "O": -1.25}, "charges_of_unlike_sites_e": {"Nb1": 2.24, "Nb2": 2.74}, "mean_basin_volumes_Å3": {"Nb": 10.2, "O": 12.3}}, "structure": {"cell": {"a": 4.836, "b": 5.732, "c": 5.044, "beta": 94.25}, "sites": [["Nb", "2e", 0, 0.1246, 0.25], ["Nb", "2f", 0.5, 0.664, 0.25], ["O", "4g", 0.2493, 0.1414, 0.9255], ["O", "4g", 0.2731, 0.3802, 0.4076]], "relaxed_in": "r²SCAN", "starting_structure": "a calculated one from the Alexandria database"}, "ground_state": {"method": "r²SCAN", "program": "our DFT code", "energy_above_hull_meV_per_atom": 78, "magnetic_order": "none"}, "notes_on_the_results": {"notes": ["The remaining notes are on the crystal's structure and ground state.", "The crystal lies 78 meV per atom above another structure of this formula, one from the Materials Project in space group I4_1/a.", "The ground state's bands, in r²SCAN, touch or overlap only slightly, and that functional can close a real gap."]}, "run_times": {"this_property": ["Our DFT code, r²SCAN single point with Bader charges (12 atoms, 600 k-points): 11 s on 16 vCPUs (AMD EPYC)."]}}